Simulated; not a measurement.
{"formula": "AuF3", "space_group": "P6_122", "property": "piezoelectric response", "method": {"name": "r²SCAN+rVV10, from the Berry phases and stresses of strained cells, the Born charges and the vibrations at Γ, at 0 K, with the response to a field in r²SCAN", "program": "dft", "known_error": "In our tests of r²SCAN on three crystals like wurtzite, d₃₃ was 2 to 20% from the measured one, and a soft crystal's coefficients, or those whose electrons' and atoms' parts largely cancel, can be much further off."}, "notes": ["The values leave out spin–orbit coupling.", "The remaining notes are on the crystal's structure and ground state.", "In our tests on compounds of Rh, Ir, Pd, Pt or Au with oxygen or a halogen, the gap in r²SCAN+rVV10 was typically 30 to 50% narrower than HSE06's, which may itself be too wide.", "With spin–orbit coupling a gap in r²SCAN+rVV10 is usually too narrow, so it needn't be nearer the real one than the gap without."], "caution": "Some of these results are doubtful; see the notes after them.", "values": {"largest_longitudinal_e_C_per_m2": null, "largest_longitudinal_d_pC_per_N": null, "largest_shear_d_pC_per_N": null, "size_of_hydrostatic_d_pC_per_N": null, "largest_longitudinal_g_mV_m_per_N": null, "largest_thickness_coupling_k2_percent": null, "largest_shear_thickness_coupling_k2_percent": null, "largest_clamped_film_e31f_C_per_m2": null, "largest_harvesting_figure_GPa": null, "e_C_per_m2": null, "d_pC_per_N": null}, "structure": {"cell": {"a": 4.981, "c": 16.574}, "sites": [["Au", "6b", 0.235, 0.47, 0.25], ["F", "6a", 0.1426, 0, 0], ["F", "12c", 0.2214, 0.5414, 0.6623]], "relaxed_in": "r²SCAN+rVV10", "starting_structure": "a calculated one from the Materials Project"}, "ground_state": {"method": "r²SCAN+rVV10", "program": "dft", "energy_above_hull_meV_per_atom": 0, "magnetic_order": "none"}, "notes_on_the_results": {"notes": ["No reliable coefficients were found. The lowest vibration at Γ has a frequency of 7i cm⁻¹, which is within its error of zero, so the calculation can't tell whether the crystal would distort. That vibration's kinetic energy is 61% Au and 39% F."]}, "run_times": {"this_property": ["r²SCAN+rVV10 finite-difference Γ-point phonons with their ground state (24 atoms, 72 k-points): 2.4 min on 16 vCPUs (AMD EPYC).", "r²SCAN DFPT permittivity and Born charges with their ground state (24 atoms, 72 k-points, further k-points of its own for the field's response): 30 s on 16 vCPUs (AMD EPYC).", "Together these used 46 vCPU-minutes."]}}